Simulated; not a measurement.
{"formula": "MgZnO2", "space_group": "P3m1", "property": "elastic stiffness", "method": {"name": "r²SCAN, from the stresses under strains of about 1% with the atoms relaxed, at 0 K", "program": "dft", "known_error": "In our tests of r²SCAN on semiconductors and insulators without moments, the bulk modulus was typically 6% from the measured one (167 crystals), and the shear modulus 4%, mostly too high (57)."}, "notes": ["The constants are the independent ones, in Voigt's notation, with x along a and y in the plane of a and b.", "The first three moduli are a polycrystal's, as Hill's means of Reuss's and Voigt's bounds, and they give the sound speeds and the Debye temperature. The hydrostatic bulk modulus is a single crystal's, in the limit of zero pressure. The minimum conductivity is Cahill's estimate of what vibrations alone would carry in the same solid fully disordered, at high temperature, and isn't the crystal's.", "An elastically stable crystal can still have unstable vibrations.", "The remaining notes are on the crystal's structure and ground state.", "The gap of an oxide of Zn, Cd, In or tetravalent Sn in r²SCAN is often half the real one."], "structure": {"cell": {"a": 3.261, "c": 5.128}, "sites": [["Mg", "1a", 0, 0, 0], ["Zn", "1b", "1/3", "2/3", 0.4939], ["O", "1a", 0, 0, 0.6131], ["O", "1b", "1/3", "2/3", 0.1078]], "relaxed_in": "r²SCAN", "starting_structure": "a calculated one from the Materials Project"}, "values": {"bulk_modulus_GPa": 137, "shear_modulus_GPa": 46.4, "young_modulus_GPa": 125, "poisson_ratio": 0.35, "elastically_stable": true, "elastic_constants_GPa": {"C11": 208, "C12": 116, "C13": 102, "C33": 180, "C44": 47.2, "C14": -1.0}, "density_g_per_cm3": 4.28, "hydrostatic_bulk_modulus_GPa": 136, "bulk_modulus_bounds_GPa": [136, 137], "shear_modulus_bounds_GPa": [46.4, 46.4], "universal_anisotropy_index": 0.02, "bulk_over_shear_modulus": 2.95, "young_moduli_along_x_y_z_GPa": [127, 127, 116], "linear_compressibilities_along_x_y_z_per_TPa": [2.09, 2.09, 3.18], "longitudinal_sound_speed_km_per_s": 6.81, "transverse_sound_speed_km_per_s": 3.29, "mean_sound_speed_km_per_s": 3.7, "debye_temperature_K": 484, "minimum_lattice_thermal_conductivity_W_per_m_K": 1.4}, "ground_state": {"method": "r²SCAN", "program": "dft", "energy_above_hull_meV_per_atom": 53, "magnetic_order": "none"}, "run_times": {"this_property": ["r²SCAN relaxation in a fixed cell for the elastic constants, 4 runs (4 atoms, 450 k-points, 4 steps): 15 to 17 s each on 4 vCPUs, summing to 63 s."]}}